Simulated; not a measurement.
{"formula": "TlFe2Se2", "space_group": "Cmcm", "property": "electric field gradients and quadrupole couplings", "method": {"name": "r²SCAN", "program": "dft", "known_error": "In our tests on 74 crystals, none a known magnet or with a U, 83 quadrupole couplings lay typically 10% from the measured ones, but small ones can be far off, and in four salts with nearly degenerate d orbitals Fe's Mössbauer splittings were mostly 1.6 to 3 times too large."}, "notes": ["The gradients are for atoms at rest. Vzz is the tensor's principal value of largest size. A site's number counts its element's sites in the structure's order.", "Spin–orbit coupling is left out, which can move the gradients at and beside Tl. In our tests it moved some heavy elements' by next to nothing, and Bi's in Bi₂Se₃ by over half.", "We haven't compared a gradient at Tl with measurement, so the known error doesn't cover it.", "The gradients are those of the magnetic state, whose order, uneven filling of the orbitals or slight distortion can give a site a gradient or an asymmetry that the structure's symmetry forbids. Where it makes a site's atoms differ, the largest is given.", "The remaining notes are on the crystal's structure and ground state.", "The ground state's band edges weren't searched for again with spin–orbit coupling, so its gap with that may be too wide. The ground state's two gaps alone don't show whether spin–orbit coupling has inverted the bands.", "In square sheets of Fe in tetrahedra, r²SCAN gives moments that are too large, and often a gap. Real crystals with such sheets are mostly metals, with smaller moments or, as in FeSe and LiFeAs, no magnetic order.", "r²SCAN can choose the wrong magnetic order, or give one to a crystal that really has none.", "r²SCAN puts the magnetic metals Cr, Fe and Co too low in energy beside many of their compounds, so this crystal's energy above the hull may be too high."], "caution": "The crystal's structure or ground state is in some doubt; see the notes after the results.", "structure": {"cell": {"a": 5.534, "b": 14.499, "c": 5.436}, "sites": [["Tl", "4c", 0, 0.2464, 0.25], ["Fe", "8e", 0.2264, 0, 0], ["Se", "4c", 0, 0.5989, 0.25], ["Se", "4c", 0, 0.8839, 0.25]], "relaxed_in": "r²SCAN", "starting_structure": "a calculated one from the Materials Project"}, "values": {"sites": {"Tl": {"Vzz_1e21_V_per_m2": -0.52, "asymmetry": 0.64}, "Fe": {"Vzz_1e21_V_per_m2": -2.52, "asymmetry": 0.44, "Vzz_axis": "at 80° to its shortest bond (to Se)"}, "Se1": {"Vzz_1e21_V_per_m2": -3.06, "asymmetry": 0.49}, "Se2": {"Vzz_1e21_V_per_m2": -3.11, "asymmetry": 0.77}}}, "ground_state": {"method": "r²SCAN", "program": "dft", "energy_above_hull_meV_per_atom": 26, "magnetic_order": "antiferromagnetic", "kind_of_order_is_decided_in_this_method": false}, "notes_on_the_results": {"notes": ["By Löwdin's projections, Fe's d orbitals hold 6.68 electrons, and dxy + dx²−y² − (dxz + dyz)/2 − dz² is −0.10, with z along the axis of Vzz. These counts move charge from anions to cations, so they compare only between sites with like neighbours, and to about 0.03 electron. A positive imbalance makes Vzz more positive, but uneven p orbitals, which aren't counted, often outweigh it.", "The remaining notes are on the crystal's structure and ground state.", "The crystal's relaxation began in space group I4/mmm with 5 atoms in the primitive cell, and didn't keep that symmetry.", "The magnetic order is undecided, since the states that were compared may fill their orbitals differently."]}, "run_times": {"this_property": ["r²SCAN single point with electric field gradients (20 atoms, 96 k-points, spin-polarised): 60 s on 16 vCPUs (AMD EPYC).", "r²SCAN single point (20 atoms, 96 k-points, spin-polarised): 84 s on 16 vCPUs (AMD EPYC).", "Together these used 38 vCPU-minutes."]}}